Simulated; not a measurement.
{"material": "amorphous SiO₂/largely crystalline HfO₂ with an oxide layer of Rb", "family": "dipole layers between amorphous silica and largely crystalline hafnia", "design": {"dopant": "Rb", "codopant": null, "share": 50}, "added_cations_1e14_per_cm2": {"Rb": 7.26}, "method": "Learned potentials made this structure. NEP89 quenched the two films, and PET-MAD relaxed them, and then, with every mass set to 25 u, melted the middle of the stack at 5000 K, held it at 3200 K for 4.5 ps, cooled it to 1400 K in 9 ps and then to 100 K, and relaxed it. r²SCAN at 500 eV (PAW, Γ point, dipole correction) then relaxed it for up to 12 steps, towards 0.12 eV/Å. Atoms tagged 0 stayed where the potentials put them, and those tagged 2 moved as one body. The undoped stacks' and crystalline oxides' values were calculated beforehand in the DFT code, with the same PAW files. A threshold shift is the vacuum step of a blank, which is the same stack with a layer of HfO₂, less this stack's.", "check_against_measurements": "This method missed its check: for six elements, differences between mean shifts were 0.32 V off, where 0.25 was allowed and predicting no change gives 0.44. That supports a large change's direction, and not its size. The other quantities are unchecked. No measured shift was compared for Rb.", "limits": "There is no silicon channel, gate metal or fixed charge, and the layer was put at the interface by hand. The potentials have no explicit long-range electrostatics. PET-MAD's energies favour large dipoles more than r²SCAN's do, so it probably exaggerates differences between layers. The slab's free faces can set its gap. The melt's height is fixed by an assumed volume for each oxide, which the added thickness mostly repeats.", "note": "This is one small glass. Its step scatters from glass to glass by 0.6 to 1.2 V, depending on the layer, so only the mean of many is a prediction. A state's shares are as the DFT code divides it among the atoms, and another division would give other shares.", "zero_of_the_shifts": "The blank only adds HfO₂ to HfO₂, which should shift nothing, yet its vacuum step lies 0.26 ± 0.05 V from that of the stack with no layer, for an unknown cause. So the zero of these shifts is unsure by about that much, and those from the blank were mostly more negative than the measured ones.", "threshold_shift_of_all_cells_V": {"mean": -2.166, "standard_error": 0.126, "cells": 112, "mean_from_the_stack_with_no_layer": -1.906}, "r2SCAN": {"vacuum_step_hafnia_less_silica_eV": -0.364, "slab_gap_eV": 3.46, "highest_filled_state_shares": {"Si": 0.0, "O": 0.9, "Hf": 0.05, "Rb": 0.04}, "lowest_empty_state_shares": {"Si": 0.09, "O": 0.52, "Hf": 0.08, "Rb": 0.31}, "threshold_shift_V": -1.728, "largest_force_left_eV_per_angstrom": 0.09, "dopants": {"Rb": {"effective_coordination_number": 4.9, "oxygen_bond_angstrom": 2.843, "share_of_its_oxygens_on_Si": 0.75, "share_of_its_oxygens_on_Hf": 0.29}}, "Si_O_Si_bridges": 44, "oxygens_on_one_Si": 8, "O_O_bonds": 0}, "structure_from_the_learned_potentials": {"cell_angstrom": [10.5, 10.5, 29.0], "elements": "Si O Si Si Si O O O O Si O O Si O O O O O Si O O Si O O Si Si O Si O Si O O O O Si O O Si O Si O O O Si Si O Si Si Si O Si O O O Si O O O O O O O O Si O O O O O Si O O O Hf Hf Hf Hf Hf Hf O Hf O Hf O O O O O Hf Hf O O O O Hf O O O Hf O O O O O Hf O O O O Hf Hf Hf Hf O O O O O O O O Hf O Hf O O O Hf O O O O Hf O O O O Hf O Hf O O Hf O Rb Rb O Rb Rb Rb O O Rb O Rb Rb", "tags": "111101100011101111100011001001100010010001111001001111000110010000110111121221211111212122211222211112121211212212112211112112211122112222221222111111111111", "positions_angstrom": [[8.245, 8.669, 11.881], [9.191, 9.967, 11.986], [4.471, 7.942, 9.66], [1.471, 6.285, 8.316], [8.864, 7.868, 6.186], [9.703, 2.002, 11.957], [1.075, 5.981, 9.868], [5.533, 2.681, 6.523], [7.373, 4.471, 5.883], [2.384, 2.802, 8.739], [9.979, 6.507, 15.065], [9.203, 3.984, 10.123], [4.329, 5.79, 11.584], [10.433, 10.126, 8.414], [3.758, 9.396, 9.505], [9.168, 1.475, 9.62], [8.395, 8.153, 10.337], [3.373, 1.699, 9.572], [7.57, 7.473, 9.123], [9.747, 3.645, 5.234], [7.304, 3.575, 8.327], [9.928, 2.061, 5.614], [4.281, 7.403, 11.175], [1.136, 4.634, 16.023], [4.35, 5.27, 8.643], [6.373, 3.944, 7.034], [1.461, 5.404, 7.086], [0.784, 9.171, 7.402], [3.167, 4.187, 8.524], [1.168, 5.299, 11.392], [0.708, 3.779, 11.548], [6.188, 0.344, 5.504], [8.029, 0.079, 7.35], [1.421, 7.861, 8.088], [10.158, 2.682, 10.504], [2.064, 2.247, 7.276], [4.922, 0.519, 7.857], [5.942, 0.076, 12.095], [10.311, 8.581, 6.265], [8.949, 4.845, 6.016], [3.718, 6.763, 8.723], [0.327, 6.149, 12.474], [8.778, 7.604, 12.994], [8.487, 4.572, 8.833], [4.4, 0.432, 9.367], [1.906, 10.106, 6.719], [2.13, 1.106, 6.142], [8.8, 0.875, 12.747], [5.07, 1.144, 6.357], [5.334, 5.141, 7.375], [0.497, 6.034, 16.355], [6.686, 9.076, 12.14], [5.528, 0.486, 10.518], [7.689, 5.882, 9.357], [7.746, 10.481, 5.744], [3.649, 1.097, 5.559], [9.071, 6.394, 5.511], [4.935, 5.084, 10.162], [5.169, 5.321, 12.817], [9.815, 1.931, 7.244], [0.899, 1.515, 5.144], [4.728, 0.237, 13.074], [9.45, 4.824, 7.573], [9.256, 0.728, 8.182], [8.181, 7.773, 7.671], [7.981, 8.925, 5.304], [2.767, 5.324, 11.743], [7.194, 1.103, 12.374], [8.751, 1.072, 5.027], [10.334, 7.267, 13.61], [6.013, 7.951, 9.181], [0.997, 2.603, 9.519], [1.847, 9.111, 20.075], [7.051, 9.157, 23.544], [5.351, 7.63, 18.236], [8.801, 6.573, 22.445], [5.299, 1.321, 22.442], [3.595, 4.978, 19.824], [5.299, 6.571, 22.446], [7.08, 6.313, 18.312], [6.998, 4.973, 19.822], [7.027, 1.053, 18.304], [8.782, 2.337, 18.761], [3.495, 8.88, 18.161], [1.798, 10.452, 23.913], [5.292, 3.772, 20.147], [0.054, 5.164, 21.966], [1.666, 6.33, 20.128], [0.05, 9.16, 23.545], [1.799, 6.571, 22.449], [0.046, 10.414, 21.961], [1.613, 7.194, 16.582], [3.591, 3.547, 18.261], [3.548, 10.409, 21.958], [0.05, 3.908, 23.547], [7.051, 2.434, 22.155], [1.797, 2.758, 23.97], [5.325, 6.272, 20.304], [8.768, 7.608, 18.694], [1.813, 1.122, 20.297], [8.876, 6.319, 20.264], [8.801, 8.009, 23.972], [0.01, 3.44, 18.34], [5.299, 10.45, 23.915], [7.055, 10.146, 19.795], [0.051, 7.69, 22.154], [3.636, 6.332, 18.363], [7.028, 3.507, 18.287], [8.798, 10.45, 23.919], [3.588, 10.174, 19.783], [8.801, 1.322, 22.444], [3.55, 9.157, 23.543], [0.069, 10.119, 19.83], [1.8, 8.011, 23.973], [1.797, 3.826, 20.079], [8.787, 9.048, 20.159], [7.052, 10.407, 21.959], [3.549, 7.684, 22.157], [5.31, 1.078, 20.31], [0.043, 1.011, 18.363], [5.332, 9.077, 19.866], [5.296, 2.353, 18.75], [0.049, 2.442, 22.152], [1.795, 2.354, 18.717], [0.841, 8.449, 13.654], [7.051, 7.684, 22.156], [8.797, 5.2, 23.916], [1.952, 7.672, 18.531], [8.776, 1.08, 20.31], [3.566, 1.098, 18.318], [5.3, 2.758, 23.969], [3.546, 5.157, 21.963], [0.023, 4.919, 19.768], [0.037, 8.612, 18.382], [7.047, 5.158, 21.961], [3.549, 2.435, 22.155], [5.298, 5.199, 23.919], [3.548, 3.906, 23.546], [8.801, 2.758, 23.972], [1.797, 1.323, 22.441], [8.778, 3.812, 20.134], [5.3, 8.009, 23.969], [7.05, 3.906, 23.544], [1.8, 5.201, 23.926], [6.963, 6.383, 14.774], [3.724, 5.281, 15.797], [8.972, 0.965, 14.295], [3.129, 2.461, 12.542], [6.782, 3.513, 11.389], [1.22, 9.156, 11.041], [10.146, 6.065, 17.856], [5.315, 7.717, 16.349], [10.014, 3.48, 14.343], [7.245, 8.836, 18.161], [6.921, 10.208, 15.708], [3.074, 9.16, 15.144]]}, "structure_after_r2SCAN": {"cell_angstrom": [10.5, 10.5, 29.0], "elements": "Si O Si Si Si O O O O Si O O Si O O O O O Si O O Si O O Si Si O Si O Si O O O O Si O O Si O Si O O O Si Si O Si Si Si O Si O O O Si O O O O O O O O Si O O O O O Si O O O Hf Hf Hf Hf Hf Hf O Hf O Hf O O O O O Hf Hf O O O O Hf O O O Hf O O O O O Hf O O O O Hf Hf Hf Hf O O O O O O O O Hf O Hf O O O Hf O O O O Hf O O O O Hf O Hf O O Hf O Rb Rb O Rb Rb Rb O O Rb O Rb Rb", "tags": "111101100011101111100011001001100010010001111001001111000110010000110111121221211111212122211222211112121211212212112211112112211122112222221222111111111111", "positions_angstrom": [[8.198, 8.77, 11.811], [9.15, 10.054, 11.956], [4.469, 7.958, 9.653], [1.547, 6.283, 8.238], [8.864, 7.868, 6.186], [9.753, 2.036, 11.926], [1.125, 5.899, 9.751], [5.533, 2.681, 6.523], [7.373, 4.471, 5.883], [2.384, 2.802, 8.739], [10.07, 6.66, 14.809], [9.211, 3.999, 10.108], [4.342, 5.811, 11.567], [10.433, 10.126, 8.414], [3.793, 9.433, 9.542], [9.165, 1.482, 9.611], [8.343, 8.261, 10.272], [3.368, 1.701, 9.572], [7.548, 7.49, 9.108], [9.747, 3.645, 5.234], [7.304, 3.575, 8.327], [9.928, 2.061, 5.614], [4.314, 7.419, 11.166], [1.348, 4.822, 15.554], [4.35, 5.27, 8.643], [6.373, 3.944, 7.034], [1.542, 5.45, 6.973], [0.784, 9.171, 7.402], [3.167, 4.187, 8.524], [1.196, 5.322, 11.296], [0.757, 3.797, 11.482], [6.188, 0.344, 5.504], [8.029, 0.079, 7.35], [1.421, 7.861, 8.088], [10.177, 2.711, 10.481], [2.064, 2.247, 7.276], [4.922, 0.519, 7.857], [5.956, 0.218, 12.018], [10.311, 8.581, 6.265], [8.949, 4.845, 6.016], [3.718, 6.763, 8.723], [0.269, 6.193, 12.266], [8.75, 7.666, 12.857], [8.48, 4.585, 8.832], [4.426, 0.468, 9.369], [1.906, 10.106, 6.719], [2.13, 1.106, 6.142], [8.824, 0.957, 12.738], [5.07, 1.144, 6.357], [5.334, 5.141, 7.375], [0.709, 6.208, 15.963], [6.652, 9.206, 12.088], [5.628, 0.585, 10.426], [7.698, 5.903, 9.368], [7.746, 10.481, 5.744], [3.649, 1.097, 5.559], [9.071, 6.394, 5.511], [4.943, 5.093, 10.152], [5.19, 5.338, 12.791], [9.815, 1.931, 7.244], [0.899, 1.515, 5.144], [4.692, 0.433, 12.918], [9.45, 4.824, 7.573], [9.256, 0.728, 8.182], [8.181, 7.773, 7.671], [7.981, 8.925, 5.304], [2.775, 5.373, 11.72], [7.21, 1.209, 12.4], [8.751, 1.072, 5.027], [10.349, 7.381, 13.341], [5.99, 7.948, 9.125], [0.99, 2.567, 9.489], [2.051, 9.385, 19.563], [7.261, 9.444, 23.003], [5.544, 7.885, 17.8], [9.011, 6.86, 21.904], [5.509, 1.609, 21.901], [3.798, 5.228, 19.303], [5.509, 6.858, 21.905], [7.319, 6.57, 17.764], [7.22, 5.24, 19.277], [7.221, 1.326, 17.783], [8.985, 2.592, 18.214], [3.697, 9.141, 17.658], [2.008, 10.739, 23.372], [5.517, 4.049, 19.598], [0.264, 5.452, 21.424], [1.879, 6.595, 19.633], [0.26, 9.447, 23.003], [2.009, 6.859, 21.908], [0.256, 10.701, 21.419], [1.813, 7.38, 16.118], [3.8, 3.825, 17.722], [3.758, 10.696, 21.417], [0.26, 4.195, 23.005], [7.261, 2.722, 21.613], [2.007, 3.045, 23.429], [5.556, 6.557, 19.741], [8.979, 7.891, 18.197], [2.03, 1.395, 19.745], [9.069, 6.584, 19.745], [9.011, 8.296, 23.43], [0.209, 3.692, 17.823], [5.509, 10.737, 23.374], [7.257, 10.425, 19.279], [0.261, 7.977, 21.613], [3.823, 6.599, 17.876], [7.239, 3.792, 17.699], [9.008, 10.738, 23.378], [3.785, 10.467, 19.248], [9.011, 1.609, 21.903], [3.76, 9.445, 23.002], [0.276, 10.395, 19.294], [2.01, 8.299, 23.432], [2.011, 4.087, 19.538], [8.997, 9.319, 19.643], [7.262, 10.695, 21.418], [3.759, 7.971, 21.616], [5.505, 1.365, 19.765], [0.265, 1.264, 17.813], [5.527, 9.367, 19.37], [5.507, 2.633, 18.206], [0.259, 2.729, 21.61], [2.002, 2.625, 18.17], [0.864, 8.556, 13.29], [7.261, 7.972, 21.614], [9.007, 5.487, 23.375], [2.154, 7.934, 18.06], [8.993, 1.344, 19.759], [3.781, 1.37, 17.752], [5.51, 3.045, 23.428], [3.756, 5.444, 21.422], [0.224, 5.16, 19.278], [0.245, 8.871, 17.864], [7.257, 5.446, 21.42], [3.759, 2.722, 21.614], [5.508, 5.486, 23.377], [3.758, 4.194, 23.005], [9.011, 3.046, 23.431], [2.007, 1.611, 21.9], [8.964, 4.061, 19.59], [5.51, 8.296, 23.428], [7.26, 4.193, 23.003], [2.01, 5.488, 23.384], [7.198, 6.272, 14.837], [3.905, 5.56, 15.356], [9.058, 1.085, 14.271], [3.01, 2.638, 12.899], [6.829, 3.622, 11.434], [1.26, 9.822, 11.011], [10.394, 6.279, 17.446], [5.492, 7.911, 15.903], [9.924, 3.668, 14.244], [7.43, 9.092, 17.681], [6.808, 10.393, 15.346], [3.212, 9.272, 14.722]]}, "run_times": ["melt and quench of 2 cells with the learned potential PET-MAD, 64 runs (156 atoms): 2,021 to 5,232 s each on 4 vCPUs (AMD EPYC, Intel Xeon).", "r²SCAN relaxation, 121 runs (156 atoms): 140 to 1,164 s each on 16 vCPUs (AMD EPYC, Intel Xeon).", "HSE06 single point, 4 runs (156 atoms): 389 to 1,005 s each on 16 vCPUs (AMD EPYC, Intel Xeon)."]}